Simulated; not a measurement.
{"formula": "AuO", "space_group": "P2_1/c", "property": "large polarons", "method": {"name": "r²SCAN, by Fröhlich's model and Feynman's solution of it, from the band masses, the Born charges and the vibrations at Γ", "program": "dft", "known_error": "In our tests on six simple semiconductors and halides, the electrons' coupling lay within 20% of the value that follows from measurements in five (listed by Devreese, arXiv:cond-mat/0004497) and was half of it in CuCl (whose measured phonon we took from memory), and holes, edges of d or f bands and compounds of Pb, Bi or Po weren't tested."}, "notes": ["Spin–orbit coupling is left out. Where an edge is made of the levels of Au, other than s levels, it can change that carrier's mass severalfold, and the other values change with the mass.", "Masses are in electron masses, at the polar phonons' energy from each band edge, and α is the Fröhlich coupling. The model leaves out short-range forces, which can trap a carrier whatever its α.", "Here k is in the reciprocal vectors of the cell that is given."], "caution": "Some of these results are doubtful; see the notes after them.", "values": {"electron_frohlich_coupling": 0.139, "electron_polaron_binding_meV": 7.6, "electron_polaron_mass_m_e": 0.9, "hole_frohlich_coupling": 0.119, "hole_polaron_binding_meV": 6.5, "hole_polaron_mass_m_e": 0.85, "mean_longitudinal_polar_phonon_meV": 55}, "structure": {"cell": {"a": 5.898, "b": 3.783, "c": 5.64, "beta": 110.34}, "sites": [["Au", "2a", 0, 0, 0], ["Au", "2d", 0.5, 0, 0.5], ["O", "4e", 0.1942, 0.2269, 0.809]], "relaxed_in": "r²SCAN", "starting_structure": "a calculated one from the Open Quantum Materials Database"}, "ground_state": {"method": "r²SCAN", "program": "dft", "energy_above_hull_meV_per_atom": 11, "magnetic_order": "none"}, "notes_on_the_results": {"notes": ["ε∞ is 11.25 and ε₀ is 12.3, and 1/ε∞ − 1/ε₀, as a mean over directions, is 0.00769. The longitudinal polar modes that screen most lie between 13 and 82 meV. One mean stands for them only roughly.", "Electrons, at a point near k = (0.22, 0.1, −0.32): the conductivity mass is 0.87, and α uses ⟨√m⟩² = 1.1. Summed over the polar modes, α is 0.14, and with a mean phonon of 55 meV the length √(ħ/2mω) is 8.1 Å. The polaron is bound by 7.6 meV, and its mass is 0.90. With the band's anisotropy, the coupling is taken to add to the polaron's mass as α = 0.16 would in a round band. By direction and band, the masses run from about 0.42 to 3.0 or more, so one mass stands for them only roughly.", "Holes, at Γ: the conductivity mass is 0.83, and α uses ⟨√m⟩² = 0.90. Summed over the polar modes, α is 0.12, and with a mean phonon of 55 meV the length √(ħ/2mω) is 8.8 Å. The polaron is bound by 6.5 meV, and its mass is 0.85. With the band's anisotropy, the coupling is taken to add to the polaron's mass as α = 0.14 would in a round band. By direction and band, the masses run from about 0.55 to 2.2 or more, so one mass stands for them only roughly.", "With so narrow a calculated gap, ε∞ and a light band's mass can be far off, and the polarons' values with them.", "The remaining notes are on the crystal's structure and ground state.", "Another structure of this formula, one from OQMD in space group C2/c, lies 7 meV per atom below the crystal.", "In r²SCAN, a gap as narrow as this crystal's is often half the real one, or less."]}, "run_times": {"this_property": ["r²SCAN DFPT Γ-point phonons, permittivity and Born charges with their ground state (8 atoms, 336 k-points, further k-points of its own for the field's response): 3.1 min on 16 vCPUs (Intel Xeon).", "r²SCAN single point with band energies (8 atoms, 200 k-points, bands at 393 k-points): 5 s on 16 vCPUs (AMD EPYC).", "r²SCAN single point with band energies, 2 runs (8 atoms, 200 k-points): 12 s (bands at 1 k-point) and 25 s (bands at 105 k-points) on 4 vCPUs (Intel Xeon).", "Together these used 53 vCPU-minutes."]}}